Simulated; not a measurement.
{"formula": "LaGaSn", "space_group": "Cc", "property": "Bader charges", "method": {"name": "r²SCAN, with Bader's analysis of the density", "program": "our DFT code", "known_error": "In our tests on over 100 crystals, our DFT code's and VASP's mean charges of an element differed by 0.01 e in the median, and by about 0.3 e at most, in perchlorates, where our DFT code's match a calculation with all the electrons."}, "notes": ["A Bader charge is not an oxidation state: in a salt it's usually smaller, and in an alloy it also counts how the atoms share the space.", "Our own script averages the atoms' charges, and gives any maximum of the density on a bond between two like atoms of a non-metal or metalloid to those atoms.", "Electrons between the atoms, as in an electride, count as an atom's unless the density has a maximum there.", "The values leave out spin–orbit coupling."], "caution": "The crystal's structure or ground state is in some doubt; see the notes after the results.", "structure": {"cell": {"a": 6.445, "b": 6.425, "c": 8.407, "beta": 112.2}, "sites": [["La", "4a", 0, 0.1171, 0], ["Ga", "4a", 0.1407, 0.4349, 0.667], ["Sn", "4a", 0.3945, 0.1074, 0.8333]], "relaxed_in": "r²SCAN", "starting_structure": "a calculated one from the Alexandria database"}, "values": {"mean_charges_e": {"La": 1.41, "Ga": -0.54, "Sn": -0.87}, "mean_basin_volumes_Å3": {"La": 24.8, "Ga": 23.7, "Sn": 32.1}}, "ground_state": {"method": "r²SCAN", "program": "our DFT code", "energy_above_hull_meV_per_atom": 28, "magnetic_order": "none"}, "notes_on_the_results": {"notes": ["The remaining notes are on the crystal's structure and ground state.", "The crystal lies 28 meV per atom above another structure of this formula, one from Alexandria in space group P3m1.", "The ground state's bands, in r²SCAN, touch or overlap only slightly, and that functional can close a real gap."]}, "run_times": {"this_property": ["Our DFT code, r²SCAN single point with Bader charges (6 atoms, 576 k-points): 46 s on 4 vCPUs (Intel Xeon)."]}}